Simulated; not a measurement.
{"series": "Ions by the loss of X from Al(SMe2)X3, in the gas", "what_changes": "the ligand X", "about": "These values are gathered from the members' own records, and the series may have further members that aren't given here. A pair of members is compared in the methods that have both. The methods disagree on it if two put it in opposite orders, each by more than any stated margin, and it's otherwise too close to tell if one is within that margin. Signs are counted likewise. A percentage is null where the mean size is within the margin. Agreement between methods doesn't show that they're right.", "quantities": [{"quantity": "the threshold at 0 K of dissociative attachment, with the electron on what is lost, in eV", "methods_and_checks": ["A threshold is the least energy that an electron has to bring for the parts at rest, with no barrier or resonance calculated, and a negative one means that the step gives out energy. Single points in PySCF, in a triple-zeta basis with diffuse functions (quadruple zeta for CCSD(T)), on ωB97X-D3(BJ) structures, with a shared spin–orbit shift and, unless the value is vertical, zero-point energy. A member may never have been made. Each ion has the lowest form that any start reached. Other isomers weren't searched for, and may lie lower. Thresholds of attachment aren't checked against measurements."], "members": [{"member": "e⁻ + AlH3(SMe2) → AlH2(SMe2) + H⁻ (X = H)", "ωB97M-V": 2.98, "PBE0-D3(BJ)": 2.86, "r²SCAN-D4": 2.79, "B2GP-PLYP-D3(BJ)": 3.08, "CCSD(T)": 2.94}, {"member": "e⁻ + AlMe3(SMe2) → AlMe2(SMe2) + CH3⁻ (X = Me)", "ωB97M-V": 3.69, "PBE0-D3(BJ)": 3.51, "r²SCAN-D4": 3.41, "B2GP-PLYP-D3(BJ)": 3.59, "CCSD(T)": 3.54}, {"member": "e⁻ + AlF3(SMe2) → AlF2(SMe2) + F⁻ (X = F)", "ωB97M-V": 3.74, "PBE0-D3(BJ)": 3.54, "r²SCAN-D4": 3.59, "B2GP-PLYP-D3(BJ)": 3.65, "CCSD(T)": 3.74}, {"member": "e⁻ + AlCl3(SMe2) → AlCl2(SMe2) + Cl⁻ (X = Cl)", "ωB97M-V": 1.77, "PBE0-D3(BJ)": 1.61, "r²SCAN-D4": 1.58, "B2GP-PLYP-D3(BJ)": 1.72, "CCSD(T)": 1.74}, {"member": "e⁻ + AlBr3(SMe2) → AlBr2(SMe2) + Br⁻ (X = Br)", "ωB97M-V": 1.28, "PBE0-D3(BJ)": 1.13, "r²SCAN-D4": 1.08, "B2GP-PLYP-D3(BJ)": 1.25, "CCSD(T)": 1.22}], "agreement": {"margin": 0.05, "all methods": {"on_each_member's_sign": {"agree": 5, "disagree": 0}, "on_each_pair's_order": {"agree": 9, "disagree": 0, "too_close_to_tell": 1}}, "PBE0-D3(BJ) against ωB97M-V": {"on_each_member's_sign": {"agree": 5, "disagree": 0}, "on_each_pair's_order": {"agree": 9, "disagree": 0, "too_close_to_tell": 1}, "mean_difference": -0.162, "mean_absolute_difference_as_percent_of_the_mean_size": 6.0, "mean_absolute_difference_in_changes_between_members_as_percent_of_their_mean_size": 2.8}, "r²SCAN-D4 against ωB97M-V": {"on_each_member's_sign": {"agree": 5, "disagree": 0}, "on_each_pair's_order": {"agree": 9, "disagree": 0, "too_close_to_tell": 1}, "mean_difference": -0.202, "mean_absolute_difference_as_percent_of_the_mean_size": 7.5, "mean_absolute_difference_in_changes_between_members_as_percent_of_their_mean_size": 3.9}, "B2GP-PLYP-D3(BJ) against ωB97M-V": {"on_each_member's_sign": {"agree": 5, "disagree": 0}, "on_each_pair's_order": {"agree": 9, "disagree": 0, "too_close_to_tell": 1}, "mean_difference": -0.034, "mean_absolute_difference_as_percent_of_the_mean_size": 2.7, "mean_absolute_difference_in_changes_between_members_as_percent_of_their_mean_size": 6.7}, "CCSD(T) against ωB97M-V": {"on_each_member's_sign": {"agree": 5, "disagree": 0}, "on_each_pair's_order": {"agree": 9, "disagree": 0, "too_close_to_tell": 1}, "mean_difference": -0.056, "mean_absolute_difference_as_percent_of_the_mean_size": 2.1, "mean_absolute_difference_in_changes_between_members_as_percent_of_their_mean_size": 4.8}}}, {"quantity": "the threshold at 0 K of dissociative ionisation, in eV", "methods_and_checks": ["A threshold is the least energy that an electron has to bring for the parts at rest, with no barrier or resonance calculated, and a negative one means that the step gives out energy. Single points in PySCF, in a triple-zeta basis with diffuse functions (quadruple zeta for CCSD(T)), on ωB97X-D3(BJ) structures, with a shared spin–orbit shift and, unless the value is vertical, zero-point energy. A member may never have been made. Each ion has the lowest form that any start reached. Other isomers weren't searched for, and may lie lower. The check that follows covers only the members that are marked as within it. On 16 measured thresholds of dissociative ionisation (of halomethanes, three hydrides and three carbonyls), ωB97M-V is off by a mean of 0.25 eV (2.1%), which passes the limit of 3% that was set beforehand, as do its trends."], "members": [{"member": "e⁻ + AlH3(SMe2) → AlH2(SMe2)⁺ + H + 2 e⁻ (X = H)", "ωB97M-V": 9.12, "PBE0-D3(BJ)": 9.04, "r²SCAN-D4": 9.12, "B2GP-PLYP-D3(BJ)": 9.01, "CCSD(T)": 9.17}, {"member": "e⁻ + AlMe3(SMe2) → AlMe2(SMe2)⁺ + CH3 + 2 e⁻ (X = Me)", "ωB97M-V": 8.49, "PBE0-D3(BJ)": 8.39, "r²SCAN-D4": 8.3, "B2GP-PLYP-D3(BJ)": 8.39, "CCSD(T)": 8.53}, {"member": "e⁻ + AlF3(SMe2) → AlF2(SMe2)⁺ + F + 2 e⁻ (X = F)", "ωB97M-V": 13.08, "PBE0-D3(BJ)": 12.94, "r²SCAN-D4": 13.1, "B2GP-PLYP-D3(BJ)": 13.07, "CCSD(T)": 13.19}, {"member": "e⁻ + AlCl3(SMe2) → AlCl2(SMe2)⁺ + Cl + 2 e⁻ (X = Cl)", "ωB97M-V": 11.24, "PBE0-D3(BJ)": 11.2, "r²SCAN-D4": 11.24, "B2GP-PLYP-D3(BJ)": 11.18, "CCSD(T)": 11.25}, {"member": "e⁻ + AlBr3(SMe2) → AlBr2(SMe2)⁺ + Br + 2 e⁻ (X = Br)", "ωB97M-V": 10.37, "PBE0-D3(BJ)": 10.42, "r²SCAN-D4": 10.45, "B2GP-PLYP-D3(BJ)": 10.4, "CCSD(T)": 10.43}], "agreement": {"margin": 0.05, "all methods": {"on_each_member's_sign": {"agree": 5, "disagree": 0}, "on_each_pair's_order": {"agree": 10, "disagree": 0}}, "PBE0-D3(BJ) against ωB97M-V": {"on_each_member's_sign": {"agree": 5, "disagree": 0}, "on_each_pair's_order": {"agree": 10, "disagree": 0}, "mean_difference": -0.062, "mean_absolute_difference_as_percent_of_the_mean_size": 0.8, "mean_absolute_difference_in_changes_between_members_as_percent_of_their_mean_size": 3.9}, "r²SCAN-D4 against ωB97M-V": {"on_each_member's_sign": {"agree": 5, "disagree": 0}, "on_each_pair's_order": {"agree": 10, "disagree": 0}, "mean_difference": -0.018, "mean_absolute_difference_as_percent_of_the_mean_size": 0.6, "mean_absolute_difference_in_changes_between_members_as_percent_of_their_mean_size": 5.0}, "B2GP-PLYP-D3(BJ) against ωB97M-V": {"on_each_member's_sign": {"agree": 5, "disagree": 0}, "on_each_pair's_order": {"agree": 10, "disagree": 0}, "mean_difference": -0.05, "mean_absolute_difference_as_percent_of_the_mean_size": 0.6, "mean_absolute_difference_in_changes_between_members_as_percent_of_their_mean_size": 3.3}, "CCSD(T) against ωB97M-V": {"on_each_member's_sign": {"agree": 5, "disagree": 0}, "on_each_pair's_order": {"agree": 10, "disagree": 0}, "mean_difference": 0.054, "mean_absolute_difference_as_percent_of_the_mean_size": 0.5, "mean_absolute_difference_in_changes_between_members_as_percent_of_their_mean_size": 1.9}}}, {"quantity": "the threshold at 0 K of dissociative attachment, with the electron on what remains, in eV", "methods_and_checks": ["A threshold is the least energy that an electron has to bring for the parts at rest, with no barrier or resonance calculated, and a negative one means that the step gives out energy. Single points in PySCF, in a triple-zeta basis with diffuse functions (quadruple zeta for CCSD(T)), on ωB97X-D3(BJ) structures, with a shared spin–orbit shift and, unless the value is vertical, zero-point energy. A member may never have been made. Each ion has the lowest form that any start reached. Other isomers weren't searched for, and may lie lower. Thresholds of attachment aren't checked against measurements."], "members": [{"member": "e⁻ + AlH3(SMe2) → AlH2(SMe2)⁻ (rearranged) + H (X = H)", "note": "AlH2(SMe2)⁻ has 1 stretched or broken C–S bond (3.51 Å) and 1 new Al–C contact at a bonding distance (2.01 Å). So this value isn't comparable with an intact ion's. That form came from a start with a ligand already split, which anions with most other ligands didn't have.", "ωB97M-V": -0.18, "PBE0-D3(BJ)": -0.16, "r²SCAN-D4": -0.2, "B2GP-PLYP-D3(BJ)": -0.21, "CCSD(T)": -0.23}, {"member": "e⁻ + AlMe3(SMe2) → AlMe2(SMe2)⁻ (rearranged) + CH3 (X = Me)", "note": "AlMe2(SMe2)⁻ has 1 stretched or broken S–C bond (3.51 Å) and 1 new Al–C contact at a bonding distance (2.01 Å). So this value isn't comparable with an intact ion's. That form came from a start with a ligand already split, which anions with most other ligands didn't have.", "ωB97M-V": -0.25, "PBE0-D3(BJ)": -0.21, "r²SCAN-D4": -0.43, "B2GP-PLYP-D3(BJ)": -0.32, "CCSD(T)": -0.37}, {"member": "e⁻ + AlF3(SMe2) → AlF2(SMe2)⁻ (rearranged) + F (X = F)", "note": "AlF2(SMe2)⁻ has 1 stretched or broken C–S bond (3.49 Å) and 1 new Al–C contact at a bonding distance (1.98 Å). So this value isn't comparable with an intact ion's. That form came from a start with a ligand already split, which anions with most other ligands didn't have.", "ωB97M-V": 2.71, "PBE0-D3(BJ)": 2.69, "r²SCAN-D4": 2.77, "B2GP-PLYP-D3(BJ)": 2.76, "CCSD(T)": 2.73}, {"member": "e⁻ + AlCl3(SMe2) → AlCl2(SMe2)⁻ (rearranged) + Cl (X = Cl)", "note": "AlCl2(SMe2)⁻ has 1 stretched or broken C–S bond (3.49 Å) and 1 new Al–C contact at a bonding distance (1.97 Å). So this value isn't comparable with an intact ion's. That form came from a start with a ligand already split, which anions with most other ligands didn't have.", "ωB97M-V": 0.79, "PBE0-D3(BJ)": 0.88, "r²SCAN-D4": 0.85, "B2GP-PLYP-D3(BJ)": 0.78, "CCSD(T)": 0.72}, {"member": "e⁻ + AlBr3(SMe2) → AlBr2(SMe2)⁻ (rearranged) + Br (X = Br)", "note": "AlBr2(SMe2)⁻ has 1 stretched or broken C–S bond (3.49 Å) and 1 new Al–C contact at a bonding distance (1.96 Å). So this value isn't comparable with an intact ion's. That form came from a start with a ligand already split, which anions with most other ligands didn't have.", "ωB97M-V": -0.09, "PBE0-D3(BJ)": 0.11, "r²SCAN-D4": 0.07, "B2GP-PLYP-D3(BJ)": 0.0, "CCSD(T)": -0.1}], "agreement": {"margin": 0.05, "all methods": {"on_each_member's_sign": {"agree": 4, "disagree": 1}, "on_each_pair's_order": {"agree": 9, "disagree": 0, "too_close_to_tell": 1}}, "PBE0-D3(BJ) against ωB97M-V": {"on_each_member's_sign": {"agree": 4, "disagree": 1}, "on_each_pair's_order": {"agree": 9, "disagree": 0, "too_close_to_tell": 1}, "mean_difference": 0.066, "mean_absolute_difference_as_percent_of_the_mean_size": 9.2, "mean_absolute_difference_in_changes_between_members_as_percent_of_their_mean_size": 7.4}, "r²SCAN-D4 against ωB97M-V": {"on_each_member's_sign": {"agree": 4, "disagree": 1}, "on_each_pair's_order": {"agree": 10, "disagree": 0}, "mean_difference": 0.016, "mean_absolute_difference_as_percent_of_the_mean_size": 11.9, "mean_absolute_difference_in_changes_between_members_as_percent_of_their_mean_size": 11.0}, "B2GP-PLYP-D3(BJ) against ωB97M-V": {"on_each_member's_sign": {"agree": 4, "disagree": 0, "too_close_to_tell": 1}, "on_each_pair's_order": {"agree": 10, "disagree": 0}, "mean_difference": 0.006, "mean_absolute_difference_as_percent_of_the_mean_size": 6.2, "mean_absolute_difference_in_changes_between_members_as_percent_of_their_mean_size": 5.8}, "CCSD(T) against ωB97M-V": {"on_each_member's_sign": {"agree": 5, "disagree": 0}, "on_each_pair's_order": {"agree": 10, "disagree": 0}, "mean_difference": -0.046, "mean_absolute_difference_as_percent_of_the_mean_size": 6.7, "mean_absolute_difference_in_changes_between_members_as_percent_of_their_mean_size": 4.9}}}]}